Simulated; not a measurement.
{"formula": "Li2NbO3", "space_group": "C2/m", "property": "lattice thermal conductivity", "of": {"temperature_K": 300}, "method": {"name": "the phonons' Boltzmann equation with three-phonon, four-phonon and isotope scattering, and wave-like tunnelling between branches, on forces from r²SCAN", "program": "The DFT code, phono3py 4.13 and FourPhonon 1.3, with our own scripts for the force constants", "known_error": "In our tests near 300 K, some in PBEsol, crystals that were too anharmonic for this method or had imaginary modes came out at 0.3 to 4 times the measured value."}, "notes": ["The crystal is taken as perfectly ordered, and any mixing of its elements on one kind of site, as in a solid solution, would usually lower the conductivity, and greatly if their masses differ widely.", "An element's sites are numbered in the order in which the structure lists them.", "Wavevectors q are in the reciprocal axes of the conventional cell."], "caution": "Some of these results are doubtful; see the notes after them.", "values": {"conductivity_W_per_m_K": null}, "structure": {"cell": {"a": 5.215, "b": 8.829, "c": 5.223, "beta": 107.83}, "sites": [["Li", "2a", 0, 0, 0], ["Li", "2d", 0, 0.5, 0.5], ["Li", "4g", 0, 0.3435, 0], ["Nb", "4h", 0, 0.1494, 0.5], ["O", "4i", 0.2538, 0, 0.7631], ["O", "8j", 0.237, 0.1733, 0.2733]], "relaxed_in": "r²SCAN", "starting_structure": "a calculated one from the Open Quantum Materials Database"}, "ground_state": {"method": "r²SCAN", "program": "dft", "energy_above_hull_meV_per_atom": 76, "magnetic_order": "none"}, "notes_on_the_results": {"notes": ["The conductivity isn't settled, since at 300 K the calculated widths of its phonons are on average 13.7% of their frequencies, and we trust this perturbation theory only up to 8%. Without four-phonon scattering, whose calculated rates are unsure once they are so high, the mean width would be 5.1%. The fitted force constants give no imaginary phonon.", "The solution itself came to 2.13 W/(m K), as a mean over directions. That and the figures below may be far off, and count as no values. In our tests, crystals that were too anharmonic mostly came out at 0.4 to 0.9 times their measured conductivities, but CuI at 4 times. The force constants were fitted to the forces in 118 randomly displaced supercells, with Born charges found by perturbation theory with r²SCAN.", "By direction, the solution came to 2.39 W/(m K) along a, 2.15 along b and 2.00 along c, and its principal values are 1.79, 2.15 and 2.45. The lowest lies 16° from the normal to a and b.", "The heat capacity is 3.33 MJ/(m³ K). In displacements as large as classical thermal motion's, the cubic forces are 16% of the harmonic ones. The strongest bonds set that figure, which says little of a loosely held atom. Over all the modes, most of which carry little heat, the phonons' widths are on average 13.7% of their frequencies, and would be 5.1% without four-phonon scattering. Four-phonon collisions make 38% of the scattering of those that carry the heat.", "Half of the heat is carried by phonons below 74 cm⁻¹, and nine tenths below 491, in a spectrum that reaches 758. Half is carried by free paths of over 10 nm, in modes that hold 0.40% of the heat capacity. Half is carried by phonons that are faster than 4.2 km/s, and half by those that live longer than 2.0 ps. These medians follow whichever modes still carry the heat, so more scattering can raise them.", "By frequency, in steps of 100 cm⁻¹ from zero, the shares of the heat are 65, 13, 4, 5, 3 and 6%, with 4% above 600. By branch, counted from the lowest at each wavevector, the first 6 carry 12, 40, 21, 1, 2 and 1%, and the other 30 together 22%.", "These are the 8 modes with the largest shares of the heat on this mesh of 810 wavevectors, each with its number of equivalent wavevectors, its frequency, speed and lifetime, and their joint share: branch 3 at q = (0, 1/5, 0), ×2, 58 cm⁻¹, 7.5 km/s, 8.2 ps, 5.4%; branch 2 at q = (1/9, 0, −1/9), ×2, 41 cm⁻¹, 4.7 km/s, 22 ps, 5.2%; branch 2 at q = (0, 1/5, 1/9), ×4, 49 cm⁻¹, 4.7 km/s, 9.7 ps, 4.0%; branch 2 at q = (0, 1/5, 0), ×2, 36 cm⁻¹, 4.7 km/s, 13 ps, 3.4%; branch 3 at q = (1/9, 0, 0), ×2, 59 cm⁻¹, 7.7 km/s, 5.1 ps, 3.3%; branch 2 at q = (1/9, 1/5, 0), ×4, 49 cm⁻¹, 4.4 km/s, 6.8 ps, 2.6%; branch 1 at q = (1/9, 0, 0), ×2, 26 cm⁻¹, 4.4 km/s, 9.6 ps, 2.1%; branch 3 at q = (0, 0, 1/9), ×2, 51 cm⁻¹, 6.6 km/s, 3.7 ps, 1.7%. The modes nearest Γ also stand for the longer waves that the mesh misses, so their shares, and those of the lowest frequencies, depend on the mesh. The four-phonon rates are sampled at random, so the lifetime and share of a mode that is scattered mostly that way can be far off.", "It would be 68% higher without four-phonon scattering, the same with one isotope of each element, and the same by relaxation times, which treat every collision as resisting the flow. Tunnelling between modes gives 32% of it, or 0.68 W/(m K), which is left out of the shares of the heat above. Our own correction for the longest sound waves, which phono3py's mesh samples poorly, gives 12% of the conductivity. In grains of 100 nm, whose walls scatter every phonon, it is 1.88 W/(m K), or 88% as much. That includes 0.68 W/(m K) of tunnelling, which was calculated again with the walls' scattering added to the modes' widths. Of the heat in those grains, tunnelling aside, half is carried below 83 cm⁻¹ and nine tenths below 559, and the lowest three branches carry 69%. With tunnelling, the conductivity within such a grain is 2.10 W/(m K) along a, 1.88 along b and 1.81 along c. Tunnelling isn't calculated again for the mean values without four-phonon scattering and with one isotope of each element, but is held at 0.68 W/(m K).", "By the fitted force constants, the lowest optical mode at Γ is 114 cm⁻¹, with 90% of its kinetic energy on Li (60% on Li3 and 25% on Li1); and the lowest mode of the waves that double the cell, at q = (0, 0, 1/2), is 73 cm⁻¹, moving the atoms mostly along a, with 72% of its kinetic energy on Nb and 25% on O (19% on O2). A mode can be low because its atoms are heavy, so these shares needn't show which atom is held most loosely.", "At 300 K its phonons are strongly damped. Heat then also shifts their frequencies, which is left out, and can change the value by a third or more.", "A separate calculation of its harmonic spectrum, by frozen waves, found no imaginary mode at its own wavevectors.", "The remaining notes are on the crystal's structure and ground state.", "At its size, the gap in r²SCAN is typically 20 to 40% too narrow, by our tests, and can be under half the real one."]}, "run_times": {"this_property": ["Drawing of randomly displaced supercells: 2 s on 4 vCPUs (AMD EPYC).", "r²SCAN single point, 108 runs: from 6 s (36 atoms, 24 k-points) to 20 s (60 atoms, 36 k-points) on 16 vCPUs (AMD EPYC), summing to 16 min.", "r²SCAN single point, 14 runs: from 12 s (36 atoms, 16 k-points) to 19 s (48 atoms, 12 k-points) on 4 vCPUs (AMD EPYC), summing to 3.4 min.", "r²SCAN DFPT permittivity and Born charges with their ground state (12 atoms, 216 k-points, further k-points of its own for the field's response): 17 s on 16 vCPUs (AMD EPYC).", "phono3py and FourPhonon, phonon Boltzmann transport with three-phonon scattering and randomly sampled four-phonon processes, after a fit of force constants to given forces (12 atoms, 810 three-phonon q-points): 7.1 min on 16 vCPUs (AMD EPYC).", "Together these used 6.6 vCPU-hours."]}}